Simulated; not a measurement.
{"formula": "Ca2Hf7O16", "space_group": "R-3", "property": "band gap under pressure", "method": {"name": "r²SCAN, from cells of slightly less and more volume with the shape and atoms relaxed, at 0 K", "program": "dft", "known_error": "In our tests of r²SCAN on nine mostly stiff crystals without moments, the gap's dE/d ln V was on average 1.0 eV from the measured one and its dE/dP 7 meV per GPa, though a soft crystal's error per GPa can be many times that."}, "notes": ["The slopes leave out spin–orbit coupling, which can change them.", "The remaining notes are on the crystal's structure and ground state.", "The gap in r²SCAN is typically 20 to 30% too narrow, by our tests."], "caution": "Some of these results are doubtful; see the notes after them.", "values": {"gap_slope_with_pressure_meV_per_GPa": 0.1, "gap_slope_with_log_volume_eV": -0.02, "least_direct_gap_slope_with_log_volume_eV": null, "hydrostatic_bulk_modulus_GPa": 195}, "structure": {"cell": {"a": 6.327, "c": 26.355}, "sites": [["Ca", "6c", 0, 0, 0.3333], ["Hf", "3a", 0, 0, 0], ["Hf", "18f", 0.0016, 0.3725, 0.8859], ["O", "6c", 0, 0, 0.238], ["O", "6c", 0, 0, 0.4263], ["O", "18f", 0.0077, 0.2882, 0.9596], ["O", "18f", 0.0135, 0.2877, 0.1361]], "relaxed_in": "r²SCAN", "starting_structure": "a calculated one from the Materials Project"}, "ground_state": {"method": "r²SCAN", "program": "dft", "energy_above_hull_meV_per_atom": 3, "band_gap_eV": 4.91, "band_gap_with_spin_orbit_eV": 4.9, "magnetic_order": "none"}, "notes_on_the_results": {"notes": ["With 2% less and more volume (steps of 0.02 in ln V), and the shape and atoms relaxed, the pressure changes by +4.07 and −3.74 GPa, which is a bulk modulus of 195 GPa. Each 1% of volume changes a by 0.33% and c by 0.34%.", "The r²SCAN gap changes by −2 meV when squeezed and by −3 meV when stretched, so dE/d ln V is −0.02 eV and dE/dP is 0.1 meV per GPa. The two sides differ, so that slope is rough.", "The least direct gap changes by +5 meV when squeezed and by −21 meV when stretched. Those make no single slope. The squeezed side alone gives a dE/d ln V of −0.27 eV and the stretched side −1.04, and neither counts as a result.", "A slope of under 1 eV in the volume is within the method's error, so even its sign is unsure."]}, "run_times": {"this_property": ["r²SCAN relaxation in a fixed cell, 5 runs (25 atoms, 196 k-points): from 50 s (7 steps) to 57 s (4 steps) on 16 vCPUs, summing to 4.3 min.", "r²SCAN single point with band energies, 3 runs (25 atoms, 32 k-points, bands at 37 k-points): 9 to 18 s each on 16 vCPUs, summing to 43 s.", "Together these used 81 vCPU-minutes."]}}